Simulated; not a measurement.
{"formula": "C16H12O10", "space_group": "P-1", "property": "electric field gradients and quadrupole couplings", "method": {"name": "r²SCAN+rVV10", "program": "dft", "known_error": "In our tests on 74 crystals, 83 quadrupole couplings of various elements lay typically 10% from the measured ones, and within 25% four times in five, though small ones can be far off."}, "notes": ["The gradients are for atoms at rest. Vzz is the tensor's principal value of largest size. A coupling is the size of eQVzz/h, for the isotope's tabulated quadrupole moment Q (Stone, IAEA, INDC(NDS)-0833, 2021). A site's number counts its element's sites in the structure's order.", "Our tests had no ²H. Where water or a CH₃, NH₃ or NH₄ group turns, a measured coupling is an average, and can be far smaller.", "The remaining notes are on the crystal's structure and ground state.", "In a crystal of molecules, the gap in r²SCAN+rVV10 was typically 35 to 45% narrower than by G₀W₀ in our tests."], "caution": "Some of these results are doubtful; see the notes after them.", "structure": {"cell": {"a": 7.363, "b": 8.537, "c": 12.769, "alpha": 73.22, "beta": 72.68, "gamma": 71.48}, "sites": [["C", "2i", 0.0214, 0.2499, 0.4559], ["C", "2i", 0.1019, 0.1159, 0.6407], ["C", "2i", 0.1335, 0.1078, 0.5293], ["C", "2i", 0.21, 0.9886, 0.7108], ["C", "2i", 0.2048, 0.7194, 0.9165], ["C", "2i", 0.2167, 0.8828, 0.9058], ["C", "2i", 0.2449, 0.4196, 0.0217], ["C", "2i", 0.2443, 0.5973, 0.0121], ["C", "2i", 0.2604, 0.9272, 0.9903], ["C", "2i", 0.2703, 0.972, 0.4876], ["C", "2i", 0.2893, 0.6396, 0.097], ["C", "2i", 0.2964, 0.8048, 0.086], ["C", "2i", 0.3518, 0.8548, 0.67], ["C", "2i", 0.3478, 0.8489, 0.1756], ["C", "2i", 0.3782, 0.8461, 0.5586], ["C", "2i", 0.471, 0.2948, 0.4864], ["H", "2i", 0.0017, 0.7761, 0.3281], ["H", "2i", 0.0064, 0.6497, 0.693], ["H", "2i", 0.1665, 0.6853, 0.8519], ["H", "2i", 0.1708, 0.4347, 0.8116], ["H", "2i", 0.2339, 0.4302, 0.6827], ["H", "2i", 0.2651, 0.0566, 0.9803], ["H", "2i", 0.2945, 0.9678, 0.4005], ["H", "2i", 0.2928, 0.2, 0.1223], ["H", "2i", 0.2671, 0.4898, 0.4501], ["H", "2i", 0.3188, 0.5448, 0.171], ["H", "2i", 0.4443, 0.7596, 0.7219], ["H", "2i", 0.4342, 0.7429, 0.3145], ["O", "2i", 0.0709, 0.2417, 0.3501], ["O", "2i", 0.1066, 0.634, 0.5071], ["O", "2i", 0.1269, 0.4742, 0.7413], ["O", "2i", 0.1751, 0.0133, 0.817], ["O", "2i", 0.2166, 0.3685, 0.9491], ["O", "2i", 0.2826, 0.3205, 0.1173], ["O", "2i", 0.3471, 0.9917, 0.1776], ["O", "2i", 0.3652, 0.397, 0.4156], ["O", "2i", 0.3956, 0.7157, 0.2551], ["O", "2i", 0.4449, 0.3136, 0.5824]], "relaxed_in": "r²SCAN+rVV10", "starting_structure": "a measured one from the Crystallography Open Database"}, "values": {"sites": {"C1": {"Vzz_1e21_V_per_m2": 3.66, "asymmetry": 0.67}, "C2": {"Vzz_1e21_V_per_m2": 3.1, "asymmetry": 0.13}, "C3": {"Vzz_1e21_V_per_m2": 2.23, "asymmetry": 0.53}, "C4": {"Vzz_1e21_V_per_m2": -3.64, "asymmetry": 0.38}, "C5": {"Vzz_1e21_V_per_m2": 2.76, "asymmetry": 0.13}, "C6": {"Vzz_1e21_V_per_m2": -3.55, "asymmetry": 0.47}, "C7": {"Vzz_1e21_V_per_m2": 3.59, "asymmetry": 0.82}, "C8": {"Vzz_1e21_V_per_m2": 2.09, "asymmetry": 0.68}, "C9": {"Vzz_1e21_V_per_m2": 3.13, "asymmetry": 0.16}, "C10": {"Vzz_1e21_V_per_m2": 3.21, "asymmetry": 0.1}, "C11": {"Vzz_1e21_V_per_m2": 3.45, "asymmetry": 0.17}, "C12": {"Vzz_1e21_V_per_m2": 2.08, "asymmetry": 0.7}, "C13": {"Vzz_1e21_V_per_m2": 2.82, "asymmetry": 0.21}, "C14": {"Vzz_1e21_V_per_m2": 3.62, "asymmetry": 0.82}, "C15": {"Vzz_1e21_V_per_m2": 1.97, "asymmetry": 0.72}, "C16": {"Vzz_1e21_V_per_m2": 3.73, "asymmetry": 0.77}, "H1": {"Vzz_1e21_V_per_m2": 2.82, "asymmetry": 0.04, "isotope": "2H", "quadrupole_coupling_size_MHz": 0.195, "highest_NQR_line_MHz": 0.148}, "H2": {"Vzz_1e21_V_per_m2": 2.05, "asymmetry": 0.19, "isotope": "2H", "quadrupole_coupling_size_MHz": 0.141, "highest_NQR_line_MHz": 0.113}, "H3": {"Vzz_1e21_V_per_m2": 2.84, "asymmetry": 0.06, "isotope": "2H", "quadrupole_coupling_size_MHz": 0.196, "highest_NQR_line_MHz": 0.15}, "H4": {"Vzz_1e21_V_per_m2": 3.59, "asymmetry": 0.13, "isotope": "2H", "quadrupole_coupling_size_MHz": 0.248, "highest_NQR_line_MHz": 0.194}, "H5": {"Vzz_1e21_V_per_m2": 3.81, "asymmetry": 0.12, "isotope": "2H", "quadrupole_coupling_size_MHz": 0.263, "highest_NQR_line_MHz": 0.206}, "H6": {"Vzz_1e21_V_per_m2": 2.75, "asymmetry": 0.05, "isotope": "2H", "quadrupole_coupling_size_MHz": 0.19, "highest_NQR_line_MHz": 0.145}, "H7": {"Vzz_1e21_V_per_m2": 2.82, "asymmetry": 0.05, "isotope": "2H", "quadrupole_coupling_size_MHz": 0.195, "highest_NQR_line_MHz": 0.148}, "H8": {"Vzz_1e21_V_per_m2": 3.0, "asymmetry": 0.09, "isotope": "2H", "quadrupole_coupling_size_MHz": 0.207, "highest_NQR_line_MHz": 0.16}, "H9": {"Vzz_1e21_V_per_m2": 2.85, "asymmetry": 0.1, "isotope": "2H", "quadrupole_coupling_size_MHz": 0.197, "highest_NQR_line_MHz": 0.153}, "H10": {"Vzz_1e21_V_per_m2": 2.87, "asymmetry": 0.04, "isotope": "2H", "quadrupole_coupling_size_MHz": 0.198, "highest_NQR_line_MHz": 0.151}, "H11": {"Vzz_1e21_V_per_m2": 2.84, "asymmetry": 0.06, "isotope": "2H", "quadrupole_coupling_size_MHz": 0.196, "highest_NQR_line_MHz": 0.15}, "H12": {"Vzz_1e21_V_per_m2": 3.01, "asymmetry": 0.08, "isotope": "2H", "quadrupole_coupling_size_MHz": 0.208, "highest_NQR_line_MHz": 0.16}, "O1": {"Vzz_1e21_V_per_m2": 12.0, "asymmetry": 0.13, "Vzz_axis": "at 49° to the line to its nearest atom, an H", "isotope": "17O", "quadrupole_coupling_size_MHz": 7.45, "highest_NQR_line_MHz": 2.23}, "O2": {"Vzz_1e21_V_per_m2": -14.8, "asymmetry": 0.35, "Vzz_axis": "at 89° to its shortest bond (to C)", "isotope": "17O", "quadrupole_coupling_size_MHz": 9.15, "highest_NQR_line_MHz": 2.68}, "O3": {"Vzz_1e21_V_per_m2": -14.0, "asymmetry": 0.76, "Vzz_axis": "at 87° to the line to its nearest atom, an H", "isotope": "17O", "quadrupole_coupling_size_MHz": 8.67, "highest_NQR_line_MHz": 2.38}, "O4": {"Vzz_1e21_V_per_m2": 17.8, "asymmetry": 0.57, "Vzz_axis": "at 29° to its shortest bond (to C)", "isotope": "17O", "quadrupole_coupling_size_MHz": 11.0, "highest_NQR_line_MHz": 3.13}, "O5": {"Vzz_1e21_V_per_m2": -13.9, "asymmetry": 0.25, "Vzz_axis": "at 89° to its shortest bond (to C)", "isotope": "17O", "quadrupole_coupling_size_MHz": 8.58, "highest_NQR_line_MHz": 2.54}, "O6": {"Vzz_1e21_V_per_m2": 13.2, "asymmetry": 0.17, "Vzz_axis": "at 40° to the line to its nearest atom, an H", "isotope": "17O", "quadrupole_coupling_size_MHz": 8.17, "highest_NQR_line_MHz": 2.44}, "O7": {"Vzz_1e21_V_per_m2": -13.9, "asymmetry": 0.27, "Vzz_axis": "at 88° to its shortest bond (to C)", "isotope": "17O", "quadrupole_coupling_size_MHz": 8.6, "highest_NQR_line_MHz": 2.55}, "O8": {"Vzz_1e21_V_per_m2": 12.7, "asymmetry": 0.14, "Vzz_axis": "at 44° to the line to its nearest atom, an H", "isotope": "17O", "quadrupole_coupling_size_MHz": 7.87, "highest_NQR_line_MHz": 2.35}, "O9": {"Vzz_1e21_V_per_m2": 13.2, "asymmetry": 0.18, "Vzz_axis": "at 40° to the line to its nearest atom, an H", "isotope": "17O", "quadrupole_coupling_size_MHz": 8.2, "highest_NQR_line_MHz": 2.44}, "O10": {"Vzz_1e21_V_per_m2": -13.2, "asymmetry": 0.43, "Vzz_axis": "at 89° to its shortest bond (to C)", "isotope": "17O", "quadrupole_coupling_size_MHz": 8.2, "highest_NQR_line_MHz": 2.38}}}, "ground_state": {"method": "r²SCAN+rVV10", "program": "dft", "energy_above_hull_meV_per_atom": 159, "magnetic_order": "none"}, "notes_on_the_results": {"notes": ["By Löwdin's projections, O2's p orbital along the axis of Vzz holds 1.85 electrons, and the two across it 1.49 each on average; O3's p orbital along the axis of Vzz holds 1.95 electrons, and the two across it 1.56 each on average; O4's p orbital along the axis of Vzz holds 1.25 electrons, and the two across it 1.72 each on average. These counts move charge from anions to cations, so they compare only between sites with like neighbours, and to about 0.03 electron. In our tests such counts followed large changes of a gradient, but not always those of about 10%.", "Where the asymmetry is near 1, Vzz's sign and axis say little.", "The remaining notes are on the crystal's structure and ground state.", "Its volume ends 6% smaller than in the measured structure from which it began. The calculation leaves out thermal and zero-point expansion."]}, "run_times": {"this_property": ["r²SCAN+rVV10 single point with electric field gradients (76 atoms, 60 k-points): 61 s on 16 vCPUs (Intel Xeon).", "r²SCAN+rVV10 single point (76 atoms, 60 k-points): 85 s on 16 vCPUs (Intel Xeon).", "Together these used 39 vCPU-minutes."]}}